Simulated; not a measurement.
{"formula": "Ba6Ag5Ga", "space_group": "Immm", "property": "orbital make-up of the electronic states", "method": {"name": "r²SCAN, with Löwdin's projections of the states", "program": "our DFT code", "known_error": "In our tests on 61 crystals, our DFT code and VASP agreed within 0.05 eV on a centre and 1 point on a share nine times in ten, but another choice of orbitals often changes a share by 10 to 60% of itself, and typically moves a centre by 0.1 eV, or by 0.3 for an early metal's d and 0.7 for a metal's p."}, "notes": ["Our DFT code projects the states on free atoms' orbitals, made orthogonal by Löwdin's method, and our own script averages over energy, so counts and shares are approximate.", "A shell's centre is the mean energy of the middle 80% of its filled states, over all its element's atoms, and its marks are the means around their 10% and 90% points. Its count includes its share of the bonds, so a formally empty shell has one too.", "Energies are from the Fermi level, and states are counted down to −12 eV, or −17 for Ba 5p, Ga 4s and Ga 4p. A shell may have gaps between its marks, so its centre is a mean and needn't be a level. Weight in a distant band can pull a mark far out, and the centre too.", "Densities of states are of both spins, and are converged to about 5%, except beside narrow peaks and in dips. Those at the Fermi level are averaged over about 0.1 eV, so beside a steep edge they take in its tail.", "The rest of the states lies in shells that aren't named, such as most elements' outer s, or in no orbital, as between the atoms. Most metals' empty p shells aren't projected on, so their neighbours' counts and shares take in part of that weight.", "The empty d shell of Ba is projected on for the shares, and not for the counts.", "The d shell of Ba is wide enough to take in part of the neighbours' states, so its weight at the Fermi level can be too high.", "These states are calculated without spin–orbit coupling, which would split Ba 5p."], "values": {"filled_shells": {"Ba 5p": {"electrons_per_atom": 6.0, "centre_eV": -14.29, "lower_mark_eV": -14.6, "upper_mark_eV": -14.0}, "Ag 4d": {"electrons_per_atom": 9.9, "centre_eV": -4.83, "lower_mark_eV": -5.0, "upper_mark_eV": -4.7}, "Ga 4s": {"electrons_per_atom": 1.7, "centre_eV": -5.53, "lower_mark_eV": -5.8, "upper_mark_eV": -3.8}, "Ga 4p": {"electrons_per_atom": 3.2, "centre_eV": -0.78, "lower_mark_eV": -4.3, "upper_mark_eV": -0.2}}, "states_at_the_fermi_level_per_eV_per_atom": 0.88, "mean_states_per_eV_per_atom_in_ranges_from_the_fermi_level": {"−1.5 to 0 eV": 0.45, "−0.3 to 0 eV": 0.74, "0 to 0.3 eV": 0.85, "0 to 1.5 eV": 0.88}, "shares_at_the_fermi_level_percent": {"Ba 5d": 60, "Ga 4p": 11, "Ag 4d": 2, "the rest": 27}, "states_at_the_fermi_level_per_eV_per_atom_of_its_element": {"Ba 5d": 1.07, "Ag 4d": 0.036, "Ga 4s": 0.031, "Ga 4p": 1.13}}, "structure": {"cell": {"a": 5.758, "b": 8.221, "c": 17.269}, "sites": [["Ba", "4g", 0, 0.2542, 0], ["Ba", "8l", 0, 0.2477, 0.3358], ["Ag", "2b", 0, 0.5, 0.5], ["Ag", "4i", 0, 0, 0.1676], ["Ag", "4j", 0.5, 0, 0.3337], ["Ga", "2c", 0.5, 0.5, 0]], "relaxed_in": "r²SCAN", "starting_structure": "a calculated one from the Alexandria database"}, "ground_state": {"method": "r²SCAN", "program": "our DFT code", "energy_above_hull_meV_per_atom": 49, "magnetic_order": "none"}, "notes_on_the_results": {"notes": ["Within 1.5 eV of the Fermi level the density of states, per eV and atom and averaged over about 0.1 eV, is highest (1.34) at +1.20 eV. It stays above half of that from +0.88 to +1.48 eV. Within 1.5 eV of the Fermi level it is lowest (0.069) at the lower end of that range."]}, "run_times": {"this_property": ["Our DFT code, r²SCAN single point with density of states, 2 runs (12 atoms, 7×7×7 k-mesh, 12×12×12 k-mesh for the density of states): 59 to 72 s each on 16 vCPUs (AMD EPYC).", "Of these, the runs added for the analysis of the shells (methods run: r²SCAN) used 19 vCPU-minutes.", "Of these, the runs added for the analysis of the Fermi level (methods run: r²SCAN) used 16 vCPU-minutes.", "A calculation may also rest on runs that weren't added for it."]}}